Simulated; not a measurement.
{"subject": "Diffusion of Bi along the coincidence interface of Cu(111) with Al-terminated α-Al2O3(0001)", "series": ["Solutes and the host's own atoms diffusing along the coincidence interface of Cu(111) with Al-terminated α-Al2O3(0001), in which the moving element changes", "Diffusion of Bi along interfaces of Cu (fcc), in which the liner or cap changes"], "method": "Plane-wave PAW r²SCAN, at a cutoff of 540 eV, with no spin–orbit coupling, zero-point energy, tunnelling or entropy. The periodic cell has 175 sites and one defect, 9.1 Å from its images. Its size is fixed, as are the atoms at its second interface, 15.0 Å away through the Cu and 10.1 Å on the other side. The perfect crystal's cell has 108 sites, and meshes that are about as dense. A learned potential proposed the defect's forms and the hops between them, some of several atoms at once, from 4.5 Å into the Cu, where heights are negative, to 1.0 Å beyond the interface. The guest wasn't tried on the sites of the Al2O3 or inside that, where it may lie lower. An optimiser of ours then relaxed on r²SCAN's forces the forms that might be lowest, and the forms and saddles of the lowest routes, aiming at 0.03 eV/Å, on 6 k-points and with a Gaussian smearing of 0.25 eV. Those runs had no spin. It passed by those of the host's hops that the potential, corrected by the case's DFT results, put about 0.3 eV or more under their route's top. For some lesser hop it found only a path that stays under the route's top, and no saddle. Hops in which atoms pass from site to site in a ring round the cell were left out. Each relaxed hop was traced from end to end, in steps that move no atom by more than about 1 Å, so a short one may have no points but its ends and its top. No frequencies were calculated. Each energy is a single point on 33 k-points, with a search for lower electronic states, extrapolated from a smearing of 0.15 eV. There the program solves a few k-points and interpolates to the rest, and the search's trials take a coarser mesh. The other methods are such single points on r²SCAN's deciding structures, on 33 k-points, scaled to their own volume of Cu: PBEsol (510 eV, lengths × 0.9964) and RPBE (510 eV, lengths × 1.0269). Lengths, charges and moments are r²SCAN's. A route is a chain of hops that carries Bi on without end, at least partly along the named direction, and its migration barrier is its highest point over that defect's lowest form. A guest and its vacancy or extra atom travel together, within about half the cell's width, so routes on which they part are left out. Each activation energy counts from the lowest state in its own cell, so where the interface binds the mover it can have a higher one than the crystal and still carry more. An activation energy adds the cost of forming that defect from the lowest state of Bi in the same cell, with the host's atoms taken from or given to the perfect crystal.", "known_errors": "In random cases without a gap, a second search, twice as hard and on another potential, changed the easiest direction's value by 0.03 eV on average (2% of the mean value), and by over 0.1 eV in 4 of 32, and the other direction's by 0.02 eV on average (1% of the mean value), and by over 0.1 eV in 3 of 32. In tests, mostly of metals' grain boundaries, a new search in a cell of about twice the area changed the easiest direction's value by 0.15 eV on average (8% of the mean value), and by over 0.1 eV in 7 of 12, and the other direction's by 0.13 eV on average (6% of the mean value), and by over 0.1 eV in 3 of 11. One ordered boundary or interface at 0 K isn't a real one, which is more disordered and has many routes.", "lab_check": "This sort missed its lab check, of activation energies along wires' interfaces. Differences between liners or caps were off by 0.39 eV, or 128% of their measured size. Real liners and caps are often amorphous, and ours are crystals.", "clean_interface": {"method": "r²SCAN", "surface_cells_of_wire_and_partner": [13, 4], "angle_between_their_shortest_lattice_vectors_deg": 13.9, "wire_strain_percent": 0, "partner_principal_strains_percent": [-4.2, -4.2], "wire_thickness_A": 15.0, "partner_thickness_A": 10.1, "wire_atoms_in_a_full_layer": 13, "wire_atoms_added_at_the_interface": 4, "wires_outer_layers": [{"atoms": 4, "spacing_from_the_partners_first_layer_A": 0.79}, {"atoms": 13, "spacing_from_the_partners_first_layer_A": 2.64}], "pairs_across_the_interface": {"Cu-Al": {"shortest_A": 2.63, "within_3.04_A": {"pairs_per_nm2": 30.6, "mean_A": 2.77}}, "Cu-O": {"shortest_A": 2.0, "within_2.38_A": {"pairs_per_nm2": 16.7, "mean_A": 2.08}}}, "work_of_parting_one_layer_within_the_wire_J_m2": 2.94, "found_by": "learned potentials' searches over translations and the number of the wire's atoms, with the lowest forms relaxed in r²SCAN. The orientation and termination were chosen, and the interface was kept sharp."}, "doubts": ["Some of these results are doubtful; see the notes after them."], "in_the_perfect_crystal": [{"defect": "Bi on a site", "searched": {"PET-MAD": {"starts": 5, "forms": 1}, "r²SCAN": {"forms": 1}}, "forms": [{"form": "A", "Bi": {"neighbours_A": {"Cu": [2.66, 2.66, 2.66, 2.67, 2.67, 2.67, 2.67, 2.67, 2.67, 2.67, 2.67, 2.67]}, "next_atom_beyond_those_A": 3.59, "Voronoi_volume_A3": 13.4, "from_the_nearest_Cu_site_A": 0.0, "Bader_charge_e": 0.14}, "over_the_lowest_form_eV": {"r²SCAN": 0.0}}], "lowest_form_over_the_lowest_state_of_Bi_here_eV": {"r²SCAN": 0.0, "PBEsol": 0.0, "RPBE": 0.0}}, {"defect": "Bi in place of Cu, with one Cu vacancy", "searched": {"PET-MAD": {"starts": 20, "forms": 5, "paths": 9}, "r²SCAN": {"forms": 2, "paths": 2, "further_tops_looked_at": 1}}, "forms": [{"form": "A", "Bi": {"neighbours_A": {"Cu": [2.59, 2.59, 2.59, 2.59, 2.67, 2.67, 2.77, 2.77, 2.78, 2.78, 2.85]}, "next_atom_beyond_those_A": 3.34, "Voronoi_volume_A3": 15.1, "from_the_nearest_Cu_site_A": 0.32, "Bader_charge_e": 0.17}, "emptiest_Cu_site_before_it_was_emptied": {"neighbours_A": {"Cu": [2.53, 2.53, 2.53, 2.53, 2.53, 2.53, 2.53, 2.53, 2.53, 2.53, 2.53, 2.53]}, "next_atom_beyond_those_A": 3.58, "Voronoi_volume_A3": 11.4}, "nearest_atom_to_that_site_now_A": 2.21, "Bi_to_that_A": 2.21, "over_the_lowest_form_eV": {"r²SCAN": 0.0}}, {"form": "B", "Bi": {"neighbours_A": {"Cu": [2.65, 2.66, 2.66, 2.66, 2.66, 2.67, 2.67, 2.68, 2.68, 2.68, 2.68, 2.68]}, "next_atom_beyond_those_A": 3.57, "Voronoi_volume_A3": 13.4, "from_the_nearest_Cu_site_A": 0.03, "Bader_charge_e": 0.14}, "emptiest_Cu_site_before_it_was_emptied": {"neighbours_A": {"Cu": [2.53, 2.53, 2.53, 2.53, 2.53, 2.53, 2.53, 2.53, 2.53, 2.53, 2.53, 2.53]}, "next_atom_beyond_those_A": 3.58, "Voronoi_volume_A3": 11.4}, "nearest_atom_to_that_site_now_A": 2.39, "Bi_to_that_A": 4.35, "over_the_lowest_form_eV": {"r²SCAN": 0.59}}], "lowest_form_over_the_lowest_state_of_Bi_here_eV": {"r²SCAN": 0.55, "PBEsol": 0.65, "RPBE": 0.49}, "main_hops": [{"hop": 1, "between_forms": ["A", "A"], "atoms_that_move_A": [["Bi", 1.89]], "Bi_at_the_top": {"neighbours_A": {"Cu": [2.51, 2.51, 2.51, 2.51, 2.84, 2.84, 2.84, 2.85]}, "next_atom_beyond_those_A": 3.33, "Voronoi_volume_A3": 16.3, "Bader_charge_e": 0.26}, "top_over_its_two_ends_eV": {"r²SCAN": [0.31, 0.31]}, "top_over_the_lowest_form_eV": {"r²SCAN": 0.31}}, {"hop": 2, "between_forms": ["A", "B"], "atoms_that_move_A": [["Cu", 2.38]], "Cu_at_the_top": {"neighbours_A": {"Cu": [2.33, 2.34, 2.35, 2.37]}, "next_atom_beyond_those_A": 2.69, "Voronoi_volume_A3": 14.6, "Bader_charge_e": 0.06}, "top_over_its_two_ends_eV": {"r²SCAN": [0.91, 0.33]}, "top_over_the_lowest_form_eV": {"r²SCAN": 0.91}}], "lowest_route_in_any_direction": {"hops_in_a_repeat": 7, "repeat_A": 2.53, "highest_hop": 2, "migration_barrier_eV": {"r²SCAN": 0.91, "PBEsol": 0.92, "RPBE": 0.78}}}, {"defect": "Bi as an interstitial, or on a site beside an interstitial Cu atom", "not_calculated": "The learned potential put this defect's forms, and any routes that it found, over 1 eV above another's."}], "at_the_interface": [{"defect": "Bi on a site", "searched": {"PET-MAD": {"starts": 28, "forms": 12}, "r²SCAN": {"forms": 2}}, "forms": [{"form": "A", "Bi": {"height_A": -1.08, "neighbours_A": {"Cu": [2.69, 2.69, 2.69, 2.7, 2.71, 2.71, 2.97, 2.97, 2.97, 3.08, 3.09, 3.1], "O": [3.27, 3.28, 3.28], "Al": [3.46, 3.47, 3.47]}, "next_atom_beyond_those_A": 3.84, "Voronoi_volume_A3": 16.5, "from_the_nearest_Cu_site_A": 0.38, "Bader_charge_e": 0.29}, "over_the_lowest_form_eV": {"r²SCAN": 0.0}}, {"form": "B", "Bi": {"height_A": -0.95, "neighbours_A": {"Cu": [2.68, 2.69, 2.7, 2.71, 2.71, 2.71, 2.98, 3.02, 3.07, 3.27], "O": [2.93, 3.22, 3.27], "Al": [3.09]}, "next_atom_beyond_those_A": 3.42, "Voronoi_volume_A3": 16.8, "from_the_nearest_Cu_site_A": 0.84, "Bader_charge_e": 0.25}, "host_atoms_well_off_their_sites": 1, "over_the_lowest_form_eV": {"r²SCAN": 0.1}}]}, {"defect": "Bi in place of Cu, with one Cu vacancy", "searched": {"PET-MAD": {"starts": 292, "forms": 198, "paths": 294}, "r²SCAN": {"forms": 21, "paths": 12, "further_tops_looked_at": 14}}, "forms": [{"form": "A", "Bi": {"height_A": -0.78, "neighbours_A": {"Cu": [2.69, 2.7, 2.73, 2.74, 2.75, 2.76, 3.08, 3.08, 3.18], "O": [2.84, 2.99, 3.07], "Al": [3.08, 3.33, 3.42]}, "next_atom_beyond_those_A": 3.79, "Voronoi_volume_A3": 16.7, "from_the_nearest_Cu_site_A": 1.05, "Bader_charge_e": 0.33}, "emptiest_Cu_site_before_it_was_emptied": {"height_A": 0.31, "neighbours_A": {"O": [2.0, 2.07, 2.19], "Cu": [2.27, 2.49, 2.49]}, "next_atom_beyond_those_A": 2.63, "Voronoi_volume_A3": 11.8}, "nearest_atom_to_that_site_now_A": 1.22, "Bi_to_that_A": 1.22, "over_the_lowest_form_eV": {"r²SCAN": 0.0}}, {"form": "B", "Bi": {"height_A": -1.25, "neighbours_A": {"Cu": [2.65, 2.67, 2.68, 2.68, 2.7, 2.71, 2.78, 2.8, 2.86, 2.89], "Al": [2.77]}, "next_atom_beyond_those_A": 3.29, "Voronoi_volume_A3": 15.8, "from_the_nearest_Cu_site_A": 0.49, "Bader_charge_e": -0.17}, "emptiest_Cu_site_before_it_was_emptied": {"height_A": 0.31, "neighbours_A": {"O": [2.0, 2.07, 2.19], "Cu": [2.27, 2.49, 2.49]}, "next_atom_beyond_those_A": 2.63, "Voronoi_volume_A3": 11.8}, "nearest_atom_to_that_site_now_A": 1.86, "Bi_to_that_A": 3.36, "over_the_lowest_form_eV": {"r²SCAN": 0.99}}, {"form": "C", "Bi": {"height_A": -1.15, "neighbours_A": {"Cu": [2.63, 2.64, 2.69, 2.69, 2.72, 2.74, 2.86, 2.91, 2.92, 2.95, 3.0], "Al": [2.91], "O": [3.07]}, "next_atom_beyond_those_A": 3.51, "Voronoi_volume_A3": 15.9, "from_the_nearest_Cu_site_A": 0.36, "Bader_charge_e": -0.01}, "emptiest_Cu_site_before_it_was_emptied": {"height_A": 0.33, "neighbours_A": {"O": [2.07, 2.07, 2.07]}, "next_atom_beyond_those_A": 2.39, "Voronoi_volume_A3": 11.4}, "nearest_atom_to_that_site_now_A": 2.05, "Bi_to_that_A": 4.03, "over_the_lowest_form_eV": {"r²SCAN": 1.17}}, {"form": "D", "Bi": {"height_A": -1.09, "neighbours_A": {"Cu": [2.62, 2.66, 2.74, 2.76, 2.83, 2.88, 2.89, 2.96], "O": [3.07], "Al": [3.11]}, "next_atom_beyond_those_A": 3.35, "Voronoi_volume_A3": 18.6, "from_the_nearest_Cu_site_A": 0.65, "Bader_charge_e": 0.11}, "emptiest_Cu_site_before_it_was_emptied": {"height_A": -1.46, "neighbours_A": {"Cu": [2.48, 2.49, 2.51, 2.53, 2.54, 2.55, 2.57, 2.59, 2.6, 2.64], "Al": [2.68]}, "next_atom_beyond_those_A": 3.42, "Voronoi_volume_A3": 12.6}, "nearest_atom_to_that_site_now_A": 2.16, "Bi_to_that_A": 2.68, "host_atoms_well_off_their_sites": 1, "over_the_lowest_form_eV": {"r²SCAN": 1.5}}, {"form": "E", "Bi": {"height_A": -1.22, "neighbours_A": {"Cu": [2.6, 2.65, 2.74, 2.77, 2.78, 2.89, 2.89, 2.9, 2.99, 3.18], "Al": [2.99], "O": [3.1]}, "next_atom_beyond_those_A": 3.6, "Voronoi_volume_A3": 18.1, "from_the_nearest_Cu_site_A": 0.37, "Bader_charge_e": 0.05}, "emptiest_Cu_site_before_it_was_emptied": {"height_A": -1.46, "neighbours_A": {"Cu": [2.48, 2.49, 2.51, 2.53, 2.54, 2.55, 2.57, 2.59, 2.6, 2.64], "Al": [2.68]}, "next_atom_beyond_those_A": 3.42, "Voronoi_volume_A3": 12.6}, "nearest_atom_to_that_site_now_A": 2.25, "Bi_to_that_A": 2.3, "over_the_lowest_form_eV": {"r²SCAN": 1.53}}], "lowest_form_over_the_lowest_state_of_Bi_here_eV": {"r²SCAN": 0.0, "PBEsol": 0.0, "RPBE": 0.0}, "main_hops": [{"hop": 1, "between_forms": ["D", "B"], "atoms_that_move_A": [["Cu", 2.36], ["Bi", 2.24], ["Cu", 2.04]], "Bi_at_the_top": {"height_A": -1.29, "neighbours_A": {"Cu": [2.57, 2.66, 2.66, 2.78, 2.78, 2.79, 2.8, 3.04, 3.09], "Al": [2.82]}, "next_atom_beyond_those_A": 3.28, "Voronoi_volume_A3": 17.2, "Bader_charge_e": -0.15}, "top_over_its_two_ends_eV": {"r²SCAN": [0.52, 1.02]}, "top_over_the_lowest_form_eV": {"r²SCAN": 2.01}}, {"hop": 2, "between_forms": ["one that isn't listed", "one that isn't listed"], "atoms_that_move_A": [["Cu", 2.58]], "Cu_at_the_top": {"height_A": -1.89, "neighbours_A": {"Cu": [2.24, 2.31, 2.36, 2.46, 2.46, 2.47, 2.66, 2.67], "Bi": [2.67]}, "next_atom_beyond_those_A": 3.17, "Voronoi_volume_A3": 12.4, "Bader_charge_e": -0.11}, "top": "Its higher end, as no barrier was found between the two.", "top_over_the_lowest_form_eV": {"r²SCAN": 2.02}}, {"hop": 3, "between_forms": ["one that isn't listed", "one that isn't listed"], "atoms_that_move_A": [["Cu", 2.07]], "Cu_at_the_top": {"height_A": -1.42, "neighbours_A": {"Cu": [2.31, 2.48, 2.5, 2.56, 2.74, 2.95], "Al": [2.61], "Bi": [2.79]}, "next_atom_beyond_those_A": 3.01, "Voronoi_volume_A3": 16.1, "Bader_charge_e": -0.3}, "top_over_the_lowest_form_eV": {"r²SCAN": 2.03}}, {"hop": 4, "between_forms": ["C", "E"], "atoms_that_move_A": [["Cu", 2.42], ["Cu", 2.24]], "Cu_at_the_top": {"height_A": -1.48, "neighbours_A": {"Cu": [2.32, 2.37, 2.41, 2.43]}, "next_atom_beyond_those_A": 2.71, "Voronoi_volume_A3": 15.5, "Bader_charge_e": -0.19}, "top_over_its_two_ends_eV": {"r²SCAN": [0.86, 0.5]}, "top_over_the_lowest_form_eV": {"r²SCAN": 2.04}}], "lowest_route_along_[-101]": {"highest_hop": 4, "migration_barrier_eV": {"r²SCAN": 2.04, "PBEsol": 2.21, "RPBE": 1.79}}, "lowest_route_along_[1-21]": {"highest_hop": 4, "migration_barrier_eV": {"r²SCAN": 2.04, "PBEsol": 2.21, "RPBE": 1.79}}}, {"defect": "Bi as an interstitial, or on a site beside an interstitial Cu atom", "searched": {"PET-MAD": {"starts": 172, "forms": 97, "paths": 353}, "r²SCAN": {"forms": 21, "paths": 6, "further_tops_looked_at": 6}}, "forms": [{"form": "A", "Bi": {"height_A": -1.11, "neighbours_A": {"Cu": [2.68, 2.69, 2.69, 2.7, 2.72, 2.75, 2.94, 2.95, 2.95, 3.1, 3.1, 3.14], "O": [3.31, 3.31, 3.33]}, "next_atom_beyond_those_A": 3.47, "Voronoi_volume_A3": 16.7, "from_the_nearest_Cu_site_A": 0.34, "Bader_charge_e": 0.26}, "Cu_atom_farthest_off_a_site": {"height_A": 0.1, "neighbours_A": {"O": [2.1, 2.42, 2.42], "Cu": [2.33, 2.33, 2.54, 2.64, 2.64, 2.64], "Al": [2.65, 2.77]}, "next_atom_beyond_those_A": 2.77, "Voronoi_volume_A3": 11.3, "from_the_nearest_Cu_site_A": 2.07}, "Bi_to_that_A": 4.44, "host_atoms_well_off_their_sites": 1, "over_the_lowest_form_eV": {"r²SCAN": 0.0}}, {"form": "B", "Bi": {"height_A": -0.98, "neighbours_A": {"Cu": [2.69, 2.7, 2.7, 2.7, 2.7, 2.71, 2.96, 3.03, 3.06, 3.3], "O": [2.99, 3.24, 3.3], "Al": [3.1]}, "next_atom_beyond_those_A": 3.44, "Voronoi_volume_A3": 16.9, "from_the_nearest_Cu_site_A": 0.82, "Bader_charge_e": 0.21}, "Cu_atom_farthest_off_a_site": {"height_A": 0.22, "neighbours_A": {"O": [2.16, 2.2, 2.21], "Cu": [2.31, 2.39, 2.55, 2.61], "Al": [2.64, 2.71]}, "next_atom_beyond_those_A": 2.76, "Voronoi_volume_A3": 11.5, "from_the_nearest_Cu_site_A": 2.15}, "Bi_to_that_A": 3.3, "host_atoms_well_off_their_sites": 2, "over_the_lowest_form_eV": {"r²SCAN": 0.06}}, {"form": "C", "Bi": {"height_A": -1.45, "neighbours_A": {"Cu": [2.52, 2.6, 2.61, 2.67, 2.72, 2.73, 2.73, 2.75, 2.8, 2.82, 3.05, 3.09], "Al": [2.96]}, "next_atom_beyond_those_A": 3.39, "Voronoi_volume_A3": 14.5, "from_the_nearest_Cu_site_A": 0.31, "Bader_charge_e": -0.14}, "Cu_atom_farthest_off_a_site": {"height_A": 0.29, "neighbours_A": {"O": [2.0, 2.24, 2.33], "Cu": [2.33, 2.51, 2.51], "Bi": [2.52], "Al": [2.55, 2.61]}, "next_atom_beyond_those_A": 2.76, "Voronoi_volume_A3": 11.4, "from_the_nearest_Cu_site_A": 2.11}, "Bi_to_that_A": 2.52, "host_atoms_well_off_their_sites": 1, "over_the_lowest_form_eV": {"r²SCAN": 1.29}}, {"form": "D", "Bi": {"height_A": -1.36, "neighbours_A": {"Cu": [2.56, 2.61, 2.64, 2.65, 2.65, 2.73, 2.79, 2.82, 2.83, 2.88], "Al": [2.88]}, "next_atom_beyond_those_A": 3.29, "Voronoi_volume_A3": 15.4, "from_the_nearest_Cu_site_A": 0.49, "Bader_charge_e": -0.19}, "Cu_atom_farthest_off_a_site": {"height_A": 0.31, "neighbours_A": {"O": [2.0, 2.22, 2.28], "Cu": [2.35, 2.49, 2.57], "Bi": [2.56], "Al": [2.57, 2.6]}, "next_atom_beyond_those_A": 2.76, "Voronoi_volume_A3": 11.6, "from_the_nearest_Cu_site_A": 2.16}, "Bi_to_that_A": 2.56, "host_atoms_well_off_their_sites": 3, "over_the_lowest_form_eV": {"r²SCAN": 1.36}}], "main_hops": [{"hop": 1, "between_forms": ["one that isn't listed", "one that isn't listed"], "atoms_that_move_A": [["Cu", 2.2], ["Cu", 2.08]], "Cu_at_the_top": {"height_A": -1.63, "neighbours_A": {"Cu": [2.29, 2.35, 2.4, 2.41, 2.48]}, "next_atom_beyond_those_A": 2.73, "Voronoi_volume_A3": 14.6, "Bader_charge_e": -0.02}, "top_over_the_lowest_form_eV": {"r²SCAN": 1.89}}, {"hop": 2, "between_forms": ["one that isn't listed", "one that isn't listed"], "atoms_that_move_A": [["Bi", 1.83]], "Bi_at_the_top": {"height_A": -1.18, "neighbours_A": {"Cu": [2.52, 2.56, 2.68, 2.71, 3.11, 3.17], "Al": [2.97]}, "next_atom_beyond_those_A": 3.25, "Voronoi_volume_A3": 19.8, "Bader_charge_e": 0.08}, "top_over_the_lowest_form_eV": {"r²SCAN": 1.92}}, {"hop": 3, "between_forms": ["one that isn't listed", "one that isn't listed"], "atoms_that_move_A": [["Cu", 1.62], ["Cu", 1.08], ["Cu", 0.8]], "Cu_at_the_top": {"height_A": 0.28, "neighbours_A": {"O": [2.0, 2.14, 2.37], "Cu": [2.29, 2.5], "Al": [2.54]}, "next_atom_beyond_those_A": 2.6, "Voronoi_volume_A3": 12.3, "Bader_charge_e": 0.3}, "top_over_the_lowest_form_eV": {"r²SCAN": 1.92}}, {"hop": 4, "between_forms": ["D", "C"], "atoms_that_move_A": [["Cu", 2.56], ["Cu", 2.16], ["Bi", 1.84], ["Cu", 1.05]], "Bi_at_the_top": {"height_A": -1.43, "neighbours_A": {"Cu": [2.53, 2.54, 2.54, 2.66, 2.71, 2.82, 2.88, 3.01, 3.03], "Al": [2.95]}, "next_atom_beyond_those_A": 3.19, "Voronoi_volume_A3": 15.8, "Bader_charge_e": -0.06}, "top_over_its_two_ends_eV": {"r²SCAN": [0.6, 0.68]}, "top_over_the_lowest_form_eV": {"r²SCAN": 1.97}}], "lowest_route_along_[-101]": {"hops_in_a_repeat": 44, "repeat_A": {"[-101]": 8.85, "[1-21]": 2.19}, "highest_hop": 4, "migration_barrier_eV": {"r²SCAN": 1.97, "PBEsol": 2.22, "RPBE": 1.67}}, "lowest_route_along_[1-21]": {"hops_in_a_repeat": 44, "repeat_A": {"[-101]": 8.85, "[1-21]": 2.19}, "highest_hop": 4, "migration_barrier_eV": {"r²SCAN": 1.97, "PBEsol": 2.22, "RPBE": 1.67}}}], "result": {"in the perfect crystal": {"carried_in_r²SCAN_by": "Bi in place of Cu, with one Cu vacancy", "activation_energy_eV": {"r²SCAN": 1.46, "PBEsol": 1.56, "RPBE": 1.27}}, "along [-101]": {"carried_in_r²SCAN_by": "Bi in place of Cu, with one Cu vacancy", "activation_energy_eV": {"r²SCAN": 2.04, "PBEsol": 2.21, "RPBE": 1.79}}, "along [1-21]": {"carried_in_r²SCAN_by": "Bi in place of Cu, with one Cu vacancy", "activation_energy_eV": {"r²SCAN": 2.04, "PBEsol": 2.21, "RPBE": 1.79}}, "easiest_top_over_the_lowest_state_in_the_perfect_crystal_eV": {"r²SCAN": 0.13, "PBEsol": 0.32, "RPBE": 0.02}, "easiest_direction_less_the_perfect_crystal_eV": {"r²SCAN": 0.58, "PBEsol": 0.64, "RPBE": 0.52}, "with_the_segregation_energy_counted": {"about": "That difference plus the segregation energy is the change in the activation energy of the flux of Bi, while it's dilute and in equilibrium with the perfect crystal. A strongly bound one soon fills its sites, and then gains less.", "easiest_direction_less_the_perfect_crystal_eV": {"r²SCAN": -1.33, "PBEsol": -1.24, "RPBE": -1.25}, "agreement": "The methods agree on the sign. In r²SCAN, PBEsol and RPBE that flux has a lower activation energy along the interface. They span 0.09 eV, or 7% of the largest."}, "log10_rates": {"about": "The common logarithm of (kT/h) exp(−E/kT), per second, with that activation energy as E. The prefactor is assumed, and entropies and correlation are left out, so it may be off by a few powers of ten.", "at_100_C": {"easiest direction": {"r²SCAN": -14.7, "PBEsol": -17.0, "RPBE": -11.3, "spread": 5.7}, "perfect crystal": {"r²SCAN": -6.8, "PBEsol": -8.2, "RPBE": -4.3, "spread": 3.9}}, "at_400_C": {"easiest direction": {"r²SCAN": -2.1, "PBEsol": -3.4, "RPBE": -0.3, "spread": 3.1}, "perfect crystal": {"r²SCAN": 2.2, "PBEsol": 1.5, "RPBE": 3.6, "spread": 2.1}}}}, "structures": {"of": "Bi in place of Cu, with one Cu vacancy, at the interface, relaxed in r²SCAN", "cell_A": [[8.8491, 2.1896, 0.0], [-6.3208, 6.5688, 0.0], [0.0, 0.0, 25.072]], "interface_at_z_A": 12.54, "symbols": "O O O O O O O O O O O O Al Al Al Al Cu Cu Cu Cu Cu Cu Cu Cu Cu Cu Cu Cu Cu Al Al Al Al O O O O O O O O O O O O Al Al Al Al Al Al Al Al O O O O O O O O O O O O Al Al Al Al Al Al Al Al O O O O O O O O O O O O Al Al Al Al Al Al Al Al Cu Cu Cu Cu Cu Cu Cu Cu Cu Cu Cu Cu Cu Cu Cu Cu Cu Cu Cu Cu Cu Cu Cu Cu Cu Cu Cu Cu Cu Cu Cu Cu Cu Cu Cu Cu Cu Cu Cu Cu Cu Cu Cu Cu Cu Cu Cu Cu Cu Cu Cu Cu Cu Cu Cu Cu Cu Cu Cu Cu Cu Cu Cu Cu Cu Cu Cu Cu Cu Cu Cu Cu Cu Cu Cu Cu Cu Cu Cu Cu Bi", "lowest_form_A": [[1.09, 8.31, 20.95], [-5.21, 5.55, 20.95], [0.33, 1.47, 20.95], [4.24, 5.03, 20.96], [-2.05, 2.28, 20.99], [-2.84, 4.76, 20.97], [-3.32, 7.21, 20.99], [-0.78, 6.64, 20.97], [4.77, 2.58, 20.96], [-0.18, 3.92, 20.97], [2.38, 3.34, 20.96], [1.58, 5.84, 20.99], [3.16, 6.22, 21.51], [6.34, 2.92, 21.51], [-1.26, 5.11, 21.52], [1.89, 1.81, 21.51], [3.82, 5.11, 23.73], [2.57, 7.31, 23.79], [7.57, 2.88, 23.79], [-2.49, 2.88, 23.58], [-3.76, 5.08, 23.58], [1.24, 0.76, 23.79], [0.01, 2.96, 23.58], [-1.26, 5.11, 23.91], [-2.58, 7.28, 23.58], [2.52, 2.94, 23.73], [1.28, 5.16, 23.58], [-0.04, 7.29, 23.58], [5.05, 2.9, 23.73], [4.39, 1.11, 13.74], [1.22, 4.41, 13.7], [-6.36, 6.56, 13.69], [5.65, 5.49, 13.64], [0.14, 5.57, 14.32], [-2.43, 6.16, 14.37], [-1.66, 3.62, 14.35], [3.32, 2.3, 14.35], [0.73, 2.88, 14.32], [-4.81, 6.92, 14.36], [-4.26, 4.49, 14.31], [2.02, 7.24, 14.33], [2.78, 4.72, 14.36], [-1.1, 1.19, 14.36], [5.16, 3.98, 14.34], [-0.37, 8.03, 14.33], [-1.29, 5.12, 15.3], [1.86, 1.85, 15.3], [3.13, 6.23, 15.28], [6.28, 2.93, 15.3], [-0.66, 2.56, 15.64], [-3.82, 5.85, 15.64], [3.76, 3.67, 15.64], [0.61, 6.94, 15.54], [6.68, 4.29, 16.55], [0.5, 1.5, 16.54], [-0.31, 4.09, 16.55], [3.54, 7.58, 16.55], [-2.66, 4.78, 16.55], [2.86, 0.82, 16.55], [2.26, 3.2, 16.55], [4.91, 2.6, 16.55], [4.12, 5.2, 16.54], [-0.89, 6.48, 16.53], [1.76, 5.88, 16.53], [7.28, 1.9, 16.53], [-6.35, 6.57, 17.45], [-3.18, 3.29, 17.47], [-1.91, 7.67, 17.46], [1.24, 4.4, 17.46], [-1.28, 5.12, 17.9], [1.88, 1.83, 17.91], [3.14, 6.21, 17.9], [6.3, 2.92, 17.9], [0.84, 3.02, 18.76], [-1.79, 3.62, 18.77], [-0.99, 1.04, 18.76], [-2.31, 6.31, 18.77], [-4.94, 6.9, 18.76], [-4.15, 4.32, 18.76], [5.27, 4.12, 18.77], [2.64, 4.71, 18.76], [3.44, 2.13, 18.77], [2.11, 7.4, 18.76], [-0.52, 7.99, 18.76], [0.28, 5.42, 18.77], [-0.64, 2.56, 19.8], [-3.8, 5.84, 19.8], [3.79, 3.65, 19.81], [0.63, 6.93, 19.8], [-6.32, 6.57, 20.02], [5.68, 5.48, 20.04], [4.43, 1.1, 20.04], [1.26, 4.37, 20.04], [5.12, 4.34, 0.66], [3.87, 6.54, 0.68], [-6.27, 6.54, 0.74], [-1.19, 2.18, 0.65], [-2.5, 4.31, 0.69], [-3.72, 6.51, 0.64], [1.3, 2.17, 0.7], [0.1, 4.34, 0.68], [-1.22, 6.58, 0.7], [3.83, 2.15, 0.66], [2.59, 4.36, 0.67], [1.29, 6.53, 0.66], [6.37, 2.13, 0.69], [6.43, 3.58, 2.72], [5.15, 5.76, 2.74], [-4.95, 5.77, 2.74], [0.1, 1.41, 2.76], [-1.16, 3.6, 2.73], [-2.42, 5.77, 2.73], [2.62, 1.39, 2.72], [1.38, 3.59, 2.75], [0.1, 5.78, 2.73], [5.15, 1.4, 2.75], [3.9, 3.58, 2.72], [2.63, 5.78, 2.72], [1.36, 7.96, 2.75], [-2.37, 2.83, 4.78], [-3.64, 5.02, 4.79], [1.41, 0.63, 4.8], [0.15, 2.84, 4.8], [-1.11, 5.03, 4.81], [-2.38, 7.2, 4.8], [2.69, 2.83, 4.8], [1.41, 5.03, 4.81], [0.15, 7.21, 4.81], [5.21, 2.83, 4.8], [3.94, 5.01, 4.79], [2.67, 7.2, 4.82], [7.73, 2.83, 4.82], [-1.07, 2.07, 6.87], [-2.33, 4.26, 6.84], [-3.6, 6.44, 6.86], [1.46, 2.07, 6.84], [0.19, 4.27, 6.88], [-1.06, 6.46, 6.89], [4.0, 2.06, 6.87], [2.73, 4.27, 6.86], [1.45, 6.45, 6.91], [6.52, 2.06, 6.9], [5.27, 4.25, 6.84], [3.98, 6.44, 6.85], [-6.14, 6.43, 6.88], [0.25, 1.3, 8.9], [-1.04, 3.5, 8.91], [-2.25, 5.7, 8.93], [2.77, 1.29, 8.91], [1.52, 3.51, 8.87], [0.24, 5.69, 9.01], [5.3, 1.3, 8.99], [4.05, 3.5, 8.89], [2.77, 5.72, 8.96], [1.5, 7.88, 9.02], [6.56, 3.48, 8.97], [5.31, 5.67, 8.87], [-4.82, 5.68, 8.91], [1.53, 0.58, 10.98], [0.35, 2.77, 10.85], [-0.98, 4.8, 11.07], [-2.32, 7.09, 11.11], [2.81, 2.71, 10.9], [1.65, 4.83, 11.09], [-1.07, 9.35, 11.04], [4.11, 4.97, 10.94], [2.96, 7.19, 11.09], [7.93, 2.85, 11.11], [-2.29, 2.72, 11.02], [-3.45, 4.86, 10.87], [3.72, 3.67, 12.86], [-3.84, 5.97, 12.85], [-0.76, 2.53, 12.86], [0.35, 7.09, 11.76]], "top_of_the_easiest_route_A": [[1.09, 8.31, 20.95], [-5.21, 5.55, 20.95], [0.33, 1.47, 20.95], [4.24, 5.03, 20.96], [-2.05, 2.28, 20.99], [-2.84, 4.76, 20.97], [-3.32, 7.21, 20.99], [-0.78, 6.64, 20.97], [4.77, 2.58, 20.96], [-0.18, 3.92, 20.97], [2.38, 3.34, 20.96], [1.58, 5.84, 20.99], [3.16, 6.22, 21.51], [6.34, 2.92, 21.51], [-1.26, 5.11, 21.52], [1.89, 1.81, 21.51], [3.82, 5.11, 23.73], [2.57, 7.31, 23.79], [7.57, 2.88, 23.79], [-2.49, 2.88, 23.58], [-3.76, 5.08, 23.58], [1.24, 0.76, 23.79], [0.01, 2.96, 23.58], [-1.26, 5.11, 23.91], [-2.58, 7.28, 23.58], [2.52, 2.94, 23.73], [1.28, 5.16, 23.58], [-0.04, 7.29, 23.58], [5.05, 2.9, 23.73], [4.48, 1.12, 13.65], [1.28, 4.35, 13.62], [-6.29, 6.54, 13.78], [5.69, 5.44, 13.68], [0.23, 5.53, 14.34], [-2.33, 6.17, 14.37], [-1.61, 3.6, 14.38], [3.38, 2.25, 14.36], [0.78, 2.84, 14.3], [-4.73, 6.88, 14.36], [-4.2, 4.46, 14.34], [2.07, 7.21, 14.39], [2.84, 4.69, 14.33], [-1.06, 1.15, 14.39], [5.21, 3.93, 14.35], [-0.29, 7.98, 14.34], [-1.23, 5.09, 15.31], [1.9, 1.82, 15.29], [3.2, 6.17, 15.3], [6.32, 2.9, 15.32], [-0.62, 2.55, 15.64], [-3.78, 5.83, 15.62], [3.8, 3.63, 15.63], [0.65, 6.91, 15.64], [6.72, 4.27, 16.56], [0.53, 1.47, 16.55], [-0.26, 4.08, 16.55], [3.57, 7.55, 16.55], [-2.62, 4.76, 16.55], [2.89, 0.8, 16.55], [2.3, 3.18, 16.54], [4.96, 2.56, 16.55], [4.16, 5.16, 16.55], [-0.85, 6.46, 16.56], [1.81, 5.84, 16.56], [7.32, 1.88, 16.56], [-6.31, 6.56, 17.46], [-3.15, 3.28, 17.47], [-1.89, 7.65, 17.47], [1.28, 4.37, 17.47], [-1.25, 5.1, 17.92], [1.91, 1.82, 17.9], [3.17, 6.2, 17.91], [6.33, 2.91, 17.92], [0.86, 3.01, 18.76], [-1.77, 3.61, 18.77], [-0.97, 1.03, 18.76], [-2.3, 6.3, 18.77], [-4.93, 6.89, 18.76], [-4.13, 4.32, 18.76], [5.28, 4.11, 18.77], [2.66, 4.7, 18.77], [3.46, 2.12, 18.77], [2.12, 7.39, 18.76], [-0.5, 7.98, 18.76], [0.3, 5.41, 18.77], [-0.63, 2.55, 19.8], [-3.79, 5.84, 19.8], [3.8, 3.65, 19.81], [0.64, 6.93, 19.8], [-6.32, 6.57, 20.03], [5.68, 5.48, 20.04], [4.43, 1.1, 20.04], [1.27, 4.37, 20.04], [5.04, 4.38, 0.66], [3.79, 6.59, 0.68], [-6.34, 6.59, 0.72], [-1.27, 2.23, 0.64], [-2.58, 4.36, 0.67], [-3.8, 6.56, 0.64], [1.22, 2.23, 0.67], [0.02, 4.39, 0.69], [-1.3, 6.63, 0.67], [3.76, 2.2, 0.66], [2.51, 4.41, 0.65], [1.21, 6.59, 0.64], [6.29, 2.19, 0.68], [6.28, 3.68, 2.7], [5.0, 5.86, 2.73], [-5.1, 5.87, 2.72], [-0.05, 1.5, 2.72], [-1.31, 3.68, 2.71], [-2.57, 5.86, 2.7], [2.48, 1.49, 2.7], [1.23, 3.68, 2.74], [-0.05, 5.87, 2.71], [5.01, 1.5, 2.72], [3.74, 3.68, 2.71], [2.48, 5.88, 2.7], [1.21, 8.06, 2.72], [-2.6, 2.96, 4.77], [-3.86, 5.16, 4.76], [1.2, 0.79, 4.77], [-0.07, 2.97, 4.77], [-1.34, 5.16, 4.76], [-2.6, 7.35, 4.76], [2.46, 2.97, 4.78], [1.2, 5.16, 4.78], [-0.06, 7.35, 4.78], [4.99, 2.97, 4.77], [3.72, 5.15, 4.78], [2.46, 7.35, 4.77], [7.52, 2.98, 4.77], [-1.37, 2.26, 6.86], [-2.64, 4.45, 6.8], [-3.89, 6.64, 6.81], [1.16, 2.26, 6.83], [-0.1, 4.44, 6.82], [-1.35, 6.63, 6.8], [3.7, 2.25, 6.82], [2.45, 4.44, 6.86], [1.18, 6.63, 6.87], [6.24, 2.26, 6.81], [4.97, 4.41, 6.84], [3.69, 6.64, 6.81], [-6.42, 6.65, 6.81], [-0.12, 1.59, 8.91], [-1.46, 3.78, 8.87], [-2.64, 5.96, 8.85], [2.44, 1.58, 8.88], [1.14, 3.78, 8.86], [-0.14, 5.9, 8.9], [4.96, 1.53, 8.81], [3.7, 3.68, 8.96], [2.44, 5.92, 8.95], [1.18, 8.14, 8.87], [6.2, 3.7, 8.99], [4.93, 5.84, 8.8], [-5.19, 5.95, 8.84], [-0.22, 3.32, 10.83], [-1.52, 5.5, 11.05], [-2.14, 8.59, 11.06], [2.21, 3.35, 11.05], [1.07, 5.38, 11.04], [-0.11, 7.51, 10.8], [3.82, 3.6, 12.83], [3.74, 5.16, 10.99], [2.38, 7.42, 11.02], [7.48, 3.06, 11.03], [-2.63, 3.04, 11.13], [-3.94, 5.01, 10.7], [0.75, 6.93, 12.86], [-3.34, 5.69, 12.78], [-0.85, 2.42, 12.84], [1.46, 0.87, 11.31]]}, "notes_on_the_results": {"doubts": ["For Bi as an interstitial, or on a site beside an interstitial Cu atom, at the interface: the host can rebuild around it into a structure that is 0.53 eV lower in r²SCAN, at the relaxations' settings. That was set aside, so its forms here are only metastable, and a route through rebuilt ones might have a lower top.", "For Bi as an interstitial, or on a site beside an interstitial Cu atom, at the interface: its highest hop along [-101] moves 4 atoms at once, by 7.6 Å in all, in a cell only 9.1 Å wide, so its barrier may depend on that width.", "For Bi as an interstitial, or on a site beside an interstitial Cu atom, at the interface: its highest hop along [1-21] moves 4 atoms at once, by 7.6 Å in all, in a cell only 9.1 Å wide, so its barrier may depend on that width."]}, "run_times": ["search for forms and paths on the learned potential PET-MAD, 27 runs (107 to 176 atoms): 3 to 3,515 s each on 8 vCPUs (AMD EPYC, Intel Xeon).", "search for forms and paths on the learned potential PET-MAD, 2 runs (174 to 176 atoms): 3,865 to 7,513 s each on 16 vCPUs (AMD EPYC, Intel Xeon).", "force constants on the learned potential PET-MAD, from which DFT's optimiser starts, 20 runs (174 to 176 atoms): 50 to 697 s each on 8 vCPUs (AMD EPYC, Intel Xeon).", "r²SCAN relaxations of forms, paths and saddles in the DFT code, 29 runs (174 to 176 atoms): 10 to 169 s each on one H100.", "r²SCAN single point, with a search for lower electronic states, in the DFT code, 24 runs (107 to 176 atoms): 38 to 80 s each on one H100.", "PBEsol stresses of the perfect crystal, for its lattice, in the DFT code (1 atoms): 4 s on 16 vCPUs (AMD EPYC).", "PBEsol single point, with a search for lower electronic states, in the DFT code, 10 runs (107 to 176 atoms): 23 to 43 s each on one H100.", "RPBE stresses of the perfect crystal, for its lattice, in the DFT code (1 atoms): 5 s on 16 vCPUs (AMD EPYC).", "RPBE single point, with a search for lower electronic states, in the DFT code, 10 runs (107 to 176 atoms): 25 to 42 s each on one H100.", "r²SCAN single point, with a search for lower electronic states, in the DFT code, 2 runs (108 to 175 atoms): 441 to 861 s each on 16 vCPUs (AMD EPYC).", "PBEsol single point, with a search for lower electronic states, in the DFT code, 2 runs (108 to 175 atoms): 281 to 433 s each on 16 vCPUs (AMD EPYC).", "RPBE single point, with a search for lower electronic states, in the DFT code, 2 runs (108 to 175 atoms): 298 to 489 s each on 16 vCPUs (AMD EPYC).", "r²SCAN relaxations of forms, paths and saddles in the DFT code, 5 runs (107 to 108 atoms): 255 to 682 s each on 8 vCPUs (AMD EPYC 9755)."]}